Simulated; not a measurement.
{"formula": "VNiRh6", "space_group": "I4/mmm", "property": "plasma frequency and Fermi velocity", "method": {"name": "r²SCAN", "program": "The DFT code and BoltzTraP2 26.3.1", "known_error": "In our tests on 28 metals, its plasma frequencies missed the measured ones by 13% in the median and were mostly too high, most of all in the magnets Fe and FeSn, at 1.7 and 2.6 times the measured."}, "notes": ["BoltzTraP2 interpolated the bands from 1183 irreducible k-points. The sums over the Fermi surface are at 300 K, without spin–orbit coupling. The plasma frequency is Drude's, unscreened. All electrons are taken to have one mean free path λ, which isn't calculated. Correlations that make electrons heavier are left out."], "structure": {"cell": {"a": 3.774, "c": 14.816}, "sites": [["V", "2a", 0, 0, 0], ["Ni", "2b", 0, 0, 0.5], ["Rh", "4e", 0, 0, 0.2546], ["Rh", "8g", 0, 0.5, 0.1184]], "relaxed_in": "r²SCAN", "starting_structure": "a calculated one from the Alexandria database"}, "values": {"plasma_frequency_eV": 5.5, "rms_fermi_velocity_1e5_m_per_s": 3.68, "resistivity_times_mean_free_path_1e-16_ohm_m2": 6.68, "lowest_plasma_frequency_eV": 3.74, "highest_plasma_frequency_eV": 6.19, "resistivity_times_mean_free_path_along_best_axis_1e-16_ohm_m2": 5.38, "resistivity_times_mean_free_path_along_worst_axis_1e-16_ohm_m2": 12.9}, "ground_state": {"method": "r²SCAN", "program": "dft", "energy_above_hull_meV_per_atom": 27, "magnetic_order": "none"}, "notes_on_the_results": {"notes": ["The plasma frequency is 6.19 eV in the ab plane and 3.74 along c, with a root mean square of 5.50. On their own k-mesh, these sums have 1.12 states per eV and atom at the Fermi level.", "The resistivity times λ is 5.38 × 10⁻¹⁶ Ω m² in the ab plane and 12.9 along c, with a harmonic mean of 6.68."]}, "run_times": {"this_property": ["r²SCAN single point with band energies, 2 runs (8 atoms, 512 k-points): 15 s (bands at 87 k-points) and 17 s (bands at 180 k-points) on 4 vCPUs (AMD EPYC).", "r²SCAN single point with band energies, 6 runs (8 atoms, 512 k-points): from 9 s (bands at 320 k-points) to 18 s (bands at 525 k-points) on 16 vCPUs (AMD EPYC), summing to 78 s.", "BoltzTraP2, band interpolation and Boltzmann transport, 4 runs (8 atoms, 11 bands): from 4 s (87 irreducible k-points) to 13 s (1,183 irreducible k-points) on 4 vCPUs (AMD EPYC), summing to 30 s.", "Together these used 25 vCPU-minutes."]}}